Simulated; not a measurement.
{"material": "amorphous Si₈₄Y₁₆ oxide", "family": "silicate, aluminate and oxynitride glasses", "design": {"Al": 0, "Mg": 0, "Sr": 0, "La": 0, "Y": 16, "Sc": 0, "Ta": 0, "Ti": 0, "nitrogen": 0}, "nominal_atomic_percent": {"Si": 28.77, "Y": 5.48, "O": 65.75}, "method": "A learned potential (a NEP fitted to r²SCAN) cooled 16 melts of about 400 atoms from 4072 K at 7 K/ps in LAMMPS. Anions were kept from pairing in the melts, and any percentage of N in the name is of the anions. The densities and neighbours are the potential's, at 300 K, over the 16 that stayed amorphous. The mean coordination counts the anions around a cation, which lie within 2.1 Å of Si and 3 Å of Y. The neighbours are counted in the same way. The rest are means over small cells, which the potential quenched faster. r²SCAN in the DFT code relaxed the atoms without spin, in a cell whose volume the potential had set, and HSE06 was run on the result. A gap lies between a cell's highest filled and lowest empty levels at Γ, so tail and defect states count. The formation energy is from the elements' crystals and O₂ and N₂ molecules, with no correction. The quench is many orders of magnitude faster than any real melt's, and the glass has no hydrogen or pores, so a deposited film may be denser or lighter. This composition may crystallise or unmix when it is really melted.", "check_against_measurements": {"summary": "This method's density was compared with 56 measurements on bulk silicate, aluminate and oxynitride glasses, of which 23 were new after the potential's last refit. It was 4% low on average and 11% low at worst, in the only glass with Ta, and a change between two glasses was off by 3.7% (root mean square). Only one glass had Ti, and every one with nitrogen also had Mg, Sr, Sc, Y or La. The number density is the same quantity over the known mean mass, so it has the same errors. No deposited film was compared, and nor was any gap, formation energy or coordination number.", "properties": {"density": {"bar": "met", "least_change_taken_as_resolved": "8%"}, "number density": {"bar": "met", "least_change_taken_as_resolved": "8%"}}}, "density_g_per_cm3": {"mean": 2.613, "standard_error": 0.012}, "atoms_per_nm3": {"mean": 67.006, "standard_error": 0.32}, "mean_coordination": {"mean": 4.312, "standard_error": 0.008}, "formation_energy_ev_per_atom": {"mean": -3.033, "standard_error": 0.014}, "r2scan_gap_ev": {"mean": 4.972, "standard_error": 0.088}, "hse06_gap_ev": {"mean": 6.038, "standard_error": 0.093}, "each_glass_density_g_per_cm3": [2.488, 2.66, 2.587, 2.652, 2.647, 2.62, 2.558, 2.645, 2.57, 2.607, 2.645, 2.689, 2.658, 2.584, 2.609, 2.589], "neighbours": {"Si": {"O": {"number": 4.001, "distance_angstrom": 1.626}}, "Y": {"O": {"number": 5.943, "distance_angstrom": 2.35}}}, "small_cells": {"asked": 6, "relaxed": 6, "with_hse06": 6, "whose_relaxation_ended_early": 0, "with_crystalline_order": 0}, "run_times": ["a learned potential's quench at 7 K/ps in LAMMPS, 4 melts to a run, 4 runs (400 atoms): 3,727 to 3,817 s each on 4 vCPUs (AMD EPYC).", "a learned potential's quench of 6 small cells in LAMMPS (79 atoms): 178 s on 4 vCPUs (AMD EPYC).", "r²SCAN relaxation, 6 runs (79 to 81 atoms): 27 to 95 s each on 16 vCPUs (Intel Xeon).", "r²SCAN single point, 6 runs (79 to 81 atoms): 7 to 13 s each on 16 vCPUs (Intel Xeon).", "HSE06 single point, 6 runs (79 to 81 atoms): 21 to 47 s each on 16 vCPUs (Intel Xeon)."]}